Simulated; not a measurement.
{"formula": "La2Rh2Al", "space_group": "Immm", "property": "plasma frequency and Fermi velocity", "method": {"name": "r²SCAN", "program": "The DFT code and BoltzTraP2 26.3.1", "known_error": "In our tests on 28 metals, its plasma frequencies missed the measured ones by 13% in the median and were mostly too high, most of all in the magnets Fe and FeSn, at 1.7 and 2.6 times the measured."}, "notes": ["BoltzTraP2 interpolated the bands from 2158 irreducible k-points. The sums over the Fermi surface are at 300 K, without spin–orbit coupling. The plasma frequency is Drude's, unscreened. All electrons are taken to have one mean free path λ, which isn't calculated. Correlations that make electrons heavier are left out."], "caution": "The crystal's structure or ground state is in some doubt; see the notes after the results.", "values": {"plasma_frequency_eV": 3.36, "rms_fermi_velocity_1e5_m_per_s": 3.66, "resistivity_times_mean_free_path_1e-16_ohm_m2": 18.4, "lowest_plasma_frequency_eV": 2.42, "highest_plasma_frequency_eV": 4.21, "resistivity_times_mean_free_path_along_best_axis_1e-16_ohm_m2": 13.4, "resistivity_times_mean_free_path_along_worst_axis_1e-16_ohm_m2": 27.7}, "structure": {"cell": {"a": 4.241, "b": 5.964, "c": 8.817}, "sites": [["La", "4i", 0, 0, 0.3022], ["Rh", "4g", 0, 0.2468, 0], ["Al", "2b", 0, 0.5, 0.5]], "relaxed_in": "r²SCAN", "starting_structure": "a calculated one from the Alexandria database"}, "ground_state": {"method": "r²SCAN", "program": "dft", "energy_above_hull_meV_per_atom": 28, "magnetic_order": "none"}, "notes_on_the_results": {"notes": ["The plasma frequency is 4.21 eV along a, 3.22 along b and 2.42 along c, with a root mean square of 3.36. On their own k-mesh, these sums have 0.72 states per eV and atom at the Fermi level.", "The resistivity times λ is 13.4 × 10⁻¹⁶ Ω m² along a, 19.0 along b and 27.7 along c, with a harmonic mean of 18.4.", "The remaining notes are on the crystal's structure and ground state.", "Another structure of this formula, one from Alexandria in space group C2/c, lies 26 meV per atom below the crystal."]}, "run_times": {"this_property": ["r²SCAN single point with band energies, 2 runs (5 atoms, 576 k-points): 18 s (bands at 136 k-points) and 30 s (bands at 298 k-points) on 4 vCPUs (Intel Xeon).", "r²SCAN single point with band energies, 5 runs (5 atoms, 576 k-points): from 7 s (bands at 320 k-points) to 22 s (bands at 2,158 k-points) on 16 vCPUs, summing to 57 s.", "BoltzTraP2, band interpolation and Boltzmann transport, 4 runs (5 atoms, 5 bands): from 4 s (136 irreducible k-points) to 25 s (2,158 irreducible k-points) on 4 vCPUs (AMD EPYC), summing to 40 s.", "Together these used 21 vCPU-minutes."]}}